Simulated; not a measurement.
{"formula": "MnPd12Pt3", "space_group": "P4/mmm", "property": "plasma frequency and Fermi velocity", "method": {"name": "r²SCAN", "program": "The DFT code and BoltzTraP2 26.3.1", "known_error": "In our tests on 28 metals, its plasma frequencies missed the measured ones by 13% in the median and were mostly too high, most of all in the magnets Fe and FeSn, at 1.7 and 2.6 times the measured."}, "notes": ["The sums over the Fermi surface are at 300 K, without spin–orbit coupling. The plasma frequency is Drude's, unscreened. All electrons are taken to have one mean free path λ, which isn't calculated. Correlations that make electrons heavier are left out.", "These are the figures of the magnetic order that is given, and can change much with that order.", "The remaining notes are on the crystal's structure and ground state.", "r²SCAN can give a metal moments that are too large, or that the real one lacks, and can choose the wrong order."], "caution": "Some of these results are doubtful; see the notes after them.", "structure": {"cell": {"a": 3.901, "c": 15.742}, "sites": [["Mn", "1a", 0, 0, 0], ["Pd", "1c", 0.5, 0.5, 0], ["Pd", "1d", 0.5, 0.5, 0.5], ["Pd", "2h", 0.5, 0.5, 0.2484], ["Pd", "4i", 0, 0.5, 0.1234], ["Pd", "4i", 0, 0.5, 0.3752], ["Pt", "1b", 0, 0, 0.5], ["Pt", "2g", 0, 0, 0.2515]], "relaxed_in": "r²SCAN", "starting_structure": "a calculated one from the Alexandria database"}, "values": {"plasma_frequency_eV": 4.68, "rms_fermi_velocity_1e5_m_per_s": 3.08, "resistivity_times_mean_free_path_1e-16_ohm_m2": 9.43, "lowest_plasma_frequency_eV": 3.86, "highest_plasma_frequency_eV": 5.04, "resistivity_times_mean_free_path_along_best_axis_1e-16_ohm_m2": 8.03, "resistivity_times_mean_free_path_along_worst_axis_1e-16_ohm_m2": 14.5, "spin_polarisation_of_current_percent": 32}, "ground_state": {"method": "r²SCAN", "program": "dft", "energy_above_hull_meV_per_atom": 21, "magnetic_order": "ferromagnetic"}, "notes_on_the_results": {"notes": ["The plasma frequency is 5.04 eV in the ab plane and 3.86 along c, with a root mean square of 4.68.", "The resistivity times λ is 8.03 × 10⁻¹⁶ Ω m² in the ab plane and 14.5 along c, with a harmonic mean of 9.43.", "The mean plasma frequency is 3.80 eV for the majority spin and 2.73 eV for the minority spin, which add in squares. In these sums the two spins have 0.35 and 0.97 states per eV and atom, with root-mean-square velocities of 4.85 and 2.10 × 10⁵ m/s. With one relaxation time, the current's spin polarisation is 32%, in favour of the majority spin.", "A check of the slopes at some points suggests that the interpolation makes the plasma frequency about 4% too low."]}, "run_times": {"this_property": ["r²SCAN single point with band energies, 80 runs (16 atoms, 1,152 k-points, spin-polarised): from 43 s (bands at 44 k-points) to 3.7 min (bands at 244 k-points) on 16 vCPUs, summing to 2.6 h.", "BoltzTraP2, band interpolation and Boltzmann transport, 5 runs (16 atoms): from 13 s (39 bands, 44 irreducible k-points) to 43 s (41 bands, 1,377 irreducible k-points) on 4 vCPUs, summing to 2.2 min.", "BoltzTraP2, band interpolation and Boltzmann transport, 2 runs (16 atoms, 41 bands): 2.0 min (3,750 irreducible k-points) and 10 min (10,008 irreducible k-points) on 32 vCPUs (Intel Xeon).", "Together these used 49 vCPU-hours."]}}